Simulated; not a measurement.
{"formula": "VMnP2", "space_group": "Pmc2_1", "property": "orbital make-up of the electronic states", "method": {"name": "r²SCAN, with Löwdin's projections of the states", "program": "our DFT code", "known_error": "In our tests on 61 crystals, our DFT code and VASP agreed within 0.05 eV on a centre and 1 point on a share nine times in ten, but another choice of orbitals often changes a share by 10 to 60% of itself, and typically moves a centre by 0.1 eV, or by 0.3 for an early metal's d and 0.7 for a metal's p."}, "notes": ["Our DFT code projects the states on free atoms' orbitals, made orthogonal by Löwdin's method, and our own script averages over energy, so counts and shares are approximate.", "A shell's centre is the mean energy of the middle 80% of its filled states, over all its element's atoms, and its marks are the means around their 10% and 90% points. Its count includes its share of the bonds, so a formally empty shell has one too.", "Energies are from the Fermi level, and states are counted down to −12 eV, or −17 for V 3d and P 3p. A shell may have gaps between its marks, so its centre is a mean and needn't be a level. Weight in a distant band can pull a mark far out, and the centre too.", "Densities of states are of both spins, and are converged to about 5%, except beside narrow peaks and in dips. Those at the Fermi level are averaged over about 0.1 eV, so beside a steep edge they take in its tail.", "The rest of the states lies in shells that aren't named, such as most elements' outer s, or in no orbital, as between the atoms. Most metals' empty p shells aren't projected on, so their neighbours' counts and shares take in part of that weight.", "The remaining notes are on the crystal's structure and ground state.", "r²SCAN can give a metal moments that are too large, or that the real one lacks, and can choose the wrong order."], "caution": "The crystal's structure or ground state is in some doubt; see the notes after the results.", "structure": {"cell": {"a": 3.326, "b": 5.979, "c": 5.575}, "sites": [["V", "2a", 0, 0.0351, 0], ["Mn", "2b", 0.5, 0.4621, 0.0074], ["P", "2a", 0, 0.3332, 0.2884], ["P", "2b", 0.5, 0.1744, 0.7208]], "relaxed_in": "r²SCAN", "starting_structure": "a calculated one from the Materials Project"}, "values": {"filled_shells": {"V 3d": {"electrons_per_atom": 4.0, "centre_eV": -2.42, "lower_mark_eV": -6.1, "upper_mark_eV": -0.6}, "Mn 3d": {"electrons_per_atom": 5.8, "centre_eV": -3.13, "lower_mark_eV": -5.4, "upper_mark_eV": -1.0}, "P 3p": {"electrons_per_atom": 3.8, "centre_eV": -4.25, "lower_mark_eV": -6.5, "upper_mark_eV": -1.9}}, "states_at_the_fermi_level_per_eV_per_atom": 0.49, "mean_states_per_eV_per_atom_in_ranges_from_the_fermi_level": {"−1.5 to 0 eV": 0.52, "−0.3 to 0 eV": 0.37, "0 to 0.3 eV": 0.66, "0 to 1.5 eV": 0.79}, "shares_at_the_fermi_level_percent": {"V 3d": 38, "Mn 3d": 38, "P 3p": 15, "the rest": 9}, "states_at_the_fermi_level_per_eV_per_atom_of_its_element": {"V 3d": 0.75, "Mn 3d": 0.75, "P 3p": 0.15}}, "ground_state": {"method": "r²SCAN", "program": "our DFT code", "energy_above_hull_meV_per_atom": 20, "magnetic_order": "antiferromagnetic", "kind_of_order_is_decided_in_this_method": false}, "notes_on_the_results": {"notes": ["Within 1.5 eV of the Fermi level the density of states, per eV and atom and averaged over about 0.1 eV, is highest (1.10) at +1.05 eV. Within 1.5 eV of the Fermi level it is lowest (0.22) at −0.40 eV.", "The remaining notes are on the crystal's structure and ground state.", "The magnetic order is undecided, since the lowest states are too close to rank with confidence.", "In its magnetic order, a distortion shifts atoms by up to 0.02 Å, which is averaged out in the structure that is given."]}, "run_times": {"this_property": ["Our DFT code, r²SCAN single point with density of states (16 atoms, 275 k-points, 1,280-point k-mesh for the density of states, spin-polarised): 2.5 min on 16 vCPUs (AMD EPYC)."]}}